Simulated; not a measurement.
{"formula": "Ca3In2As4", "space_group": "Pnnm", "property": "point defect", "of": {"defect": "In on As's site", "site": ["As", "4g", 0.2289, 0.827, 0]}, "method": {"name": "r²SCAN+rVV10 supercell at one k-point, searched from several starting structures in PBEsol, corrected for its size, and set against HSE06's band edges", "program": "VASP 6.6.1, with our DFT code for the band edges and the permittivity, and pydefect 0.10.1 for the correction"}, "notes": ["Charges from +2 to −2 were calculated, in a supercell of 72 atoms whose images lie 10.9 Å apart. There, at one mean-value k-point, away from Γ, VASP relaxed 16 defect structures with PBEsol, and then, with r²SCAN+rVV10, the best at each charge that the defect held. A relaxation stops, often at its first step in the second functional, once it is predicted to gain under 4 meV more in the first or 8 meV in the second, and that gain is counted. One that runs out of steps may have up to 50 meV left. The size correction (after Kumagai and Oba) uses a static permittivity of 16 to 24 by axis. Of two sites it is on the one that is lowest at a charge of −2, by 0.90 eV in PBEsol. Its other charges were started only there, and on another site its levels may differ."], "caution": "Some of these results are doubtful; see the notes after them.", "structure": {"cell": {"a": 6.606, "b": 16.095, "c": 4.314}, "sites": [["Ca", "2a", 0, 0, 0], ["Ca", "4g", 0.2779, 0.1954, 0], ["In", "4g", 0.14, 0.4117, 0], ["As", "4g", 0.2289, 0.827, 0], ["As", "4g", 0.2576, 0.5708, 0]], "relaxed_in": "r²SCAN+rVV10", "starting_structure": "a calculated one from the Materials Project"}, "values": {"host_band_gap_eV": 0.88, "stable_charges": [0, -1], "transition_levels": [{"charges": "0/-1", "above_valence_band_eV": 0.46, "below_conduction_band_eV": 0.41}], "formation_energy_with_fermi_level_at_valence_band_top_eV": {"+2": 2.1, "+1": 1.72, "0": 1.56, "-1": 2.02, "-2": 3.04}, "formation_energy_with_fermi_level_in_mid_gap_eV": 1.56, "growth_for_these_energies": {"favours_the_defect": "most", "chemical_potentials_from_elements_at_0_K_eV": {"In": -0.12, "As": -0.86}, "in_equilibrium_with": ["solid CaIn₂As₂ (structure by analogy)", "solid Ca₃InAs₃ (structure by analogy)"]}, "opposite_growth": {"chemical_potentials_from_elements_at_0_K_eV": {"In": -0.73, "As": -0.08}, "in_equilibrium_with": ["solid Ca₅In₂As₆ (structure by analogy)", "solid CaAs₃ from the Materials Project"], "adds_to_formation_energy_eV": 1.39}, "unpaired_electrons": {"0": 0, "-1": 1}, "capture_of_a_carrier": {"charge_before": -1, "captures": "hole", "zero_phonon_line_eV": 0.46, "relaxation_energy_eV": 0.16, "mean_phonon_energy_meV": 20, "huang_rhys_factor": 8.0, "classical_barrier_to_nonradiative_capture_eV": 0.14, "emission_peak_if_radiative_eV": 0.3, "emission_width_at_300_K_eV": 0.22}}, "ground_state": {"method": "r²SCAN+rVV10", "program": "our DFT code", "energy_above_hull_meV_per_atom": 0, "magnetic_order": "none"}, "notes_on_the_results": {"notes": ["Aligned by the mean electrostatic potential, HSE06's valence-band top lies 0.13 eV below r²SCAN+rVV10's, and its conduction-band bottom 0.10 eV above r²SCAN+rVV10's, whose gap is 0.65 eV with the supercell's settings. Unless it is said below, a deep level stays put while those edges move, so its depth changes by that edge's shift.", "No positive state was found to be stable in the gap (though the crossing (+1/0) lies only 0.16 eV inside the valence band).", "At a charge of −1, with one unpaired electron and 43% of the atoms' spin on one In, it has 2 In at 2.78 Å and 5 Ca at 3.03 to 3.48 Å, where As had 2 In at 2.69 Å and 5 Ca at 3.02 to 3.37 Å. At a charge of 0, it has 2 In at 2.79 Å and 5 Ca at 3.09 to 3.70 Å, where As had 2 In at 2.69 Å and 5 Ca at 3.02 to 3.37 Å, and lies 0.3 Å off the site.", "At a charge of −1 the defect can capture a hole from the valence-band top, which frees 0.46 eV. The atoms then move, by 2.5 amu^½ Å in mass-weighted distance, and give 0.16 eV to phonons, so the emission peaks at 0.30 eV. Of that relaxation, 0.06 eV is the correction for the cell's size, mostly for the ions' polarisation beyond it. The motion and its forces are only those within the cell. By the forces that set off that motion, the phonons' mean energy is 20 meV, and so the Huang–Rhys factor is 8.0. That makes the band 0.13 eV wide at half its height in the cold, and 0.22 eV at 300 K. The two states' parabolas cross 0.14 eV up, which is the classical barrier to capture without light. Any error in HSE06's gap passes into these energies. Stiff modes rule the phonons' mean energy, so the Huang–Rhys factor is a lower bound. In our tests in GaN, this method's emission peaks were 0.15 to 0.9 eV too low.", "At a charge of +2 and +1, where it isn't stable, the last carriers may be the band's own, which only so small a cell holds near the defect. Only the nearest neighbours are listed, so longer bonds may be left out.", "The remaining notes are on the crystal's structure and ground state.", "Learned potentials relaxed some other structures of this formula and put them higher, and DFT didn't calculate them, so one may still be lower.", "At its size, the gap in r²SCAN+rVV10 is typically 20 to 40% too narrow, by our tests, and can be under half the real one."], "on_the_method": {"known_error": "This sort of defect wasn't checked systematically, but donors' levels deeper than 0.1 eV were 0.4 eV from measured ones on average, and anion vacancies' 0.6 eV; formation energies were 0.5 eV off for Schottky and Frenkel pairs, nearly all in halides, and a like calculation of neutral oxygen vacancies was 0.8 eV off."}}, "run_times": {"this_property": ["Our DFT code, r²SCAN single point, 2 runs (18 atoms): 15 s (24 k-points) and 22 s (84 k-points) on 4 vCPUs (AMD EPYC).", "Our DFT code, r²SCAN single point with band energies (18 atoms, 48 k-points, bands at 90 k-points): 24 s on 16 vCPUs (AMD EPYC).", "Our DFT code, r²SCAN single point with band energies (18 atoms, 48 k-points, bands at 4 k-points): 20 s on 4 vCPUs (AMD EPYC).", "Our DFT code, HSE06 single point with band energies (18 atoms, 32 k-points, bands at 1 k-point): 1.9 min on 32 vCPUs (Intel Xeon).", "Our DFT code, r²SCAN single point with band energies (18 atoms, 64 k-points, bands at 4 k-points): 21 s on 4 vCPUs (AMD EPYC).", "Our DFT code, r²SCAN DFPT Γ-point phonons, permittivity and Born charges with their ground state (18 atoms, 84 k-points, further k-points of its own for the field's response): 8.8 min on 16 vCPUs (Intel Xeon).", "pydefect, finite-size charge corrections, 17 runs: 2 to 3 s each on 4 vCPUs (AMD EPYC), summing to 45 s.", "Its runs, timed or not, include those on the perfect crystal, and any on an element, but not those behind its hull of competing phases."]}}